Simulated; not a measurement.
{"molecule": "CoCl2(py)", "what": "The cross section and rate for the ionisation of dichloro(pyridine)cobalt by electrons, with its polarisability, in the gas", "formula": "C5H5Cl2CoN", "ligands": {"py": "pyridine"}, "about": "Each species is calculated as one molecule in vacuum, in its lowest form found. Molecules are chosen to fill series, and some have never been made.", "series": ["The ions of MCl2(py), in the gas", "The ions of CoCl2L (L neutral), in the gas"], "method": {"structure": "The lowest form found of the neutral, a quartet, from starts that the learned potential OrbMol-v2 proposed. It was relaxed in ωB97X-D3(BJ), in PySCF.", "cross_section": "The binary-encounter-Bethe (BEB) model of Kim and Rudd (Phys. Rev. A 50, 3954), a formula with no fitted constant, on the binding and kinetic energies of Hartree–Fock orbitals from PySCF 2.15.1. Those are in def2-TZVP. The level with the largest share (49%) of the orbital that ωB97X-D3(BJ)'s ion lacks is moved to ωB97M-V's vertical ionisation energy, as is any that lies above that, and the others keep Hartree–Fock's energies, which are often too deep. The rates depend strongly on those levels, so they're rougher than the peak. It's the total over all the ions that a collision gives, but leaves out excitation followed by autoionisation. Orbitals of like energies are listed together. Atoms beyond Ne have that basis uncontracted, and SBKJC core potentials, after Huo and Kim (Chem. Phys. Lett. 319, 576). Ionisation from those cores is left out.", "on_G₀W₀'s_levels": "The same sum, on ωB97X-D3(BJ)'s orbitals in that basis, with their binding energies from PySCF's G₀W₀ (density-fitted, by analytic continuation), and with no level moved. Each estimates a band of the photoelectron spectrum, without spin–orbit coupling, though beyond about 20 eV a real band often breaks up into satellites. Levels that DFT puts deeper than 40 eV only keep DFT's energies, and are marked so. A level's make-up is Löwdin's, in the free atoms' orbitals. Each spin has levels of its own, which only roughly stand for the ion's multiplets.", "dipole_and_polarisability": "ωB97M-V without its VV10 term, in PySCF, with all electrons in x2c-TZVPPall and diffuse functions. The polarisability is the electronic part alone, from the dipole in small static fields."}, "checks_against_measurements": ["On 1 measured peak cross section of a transition metal's compound, BEB on Hartree–Fock's levels is off by 0.30 Å² (2.0%), but that is too few to judge. BEB on G₀W₀'s levels is off by 9.7%.", "The rates, and the cross sections away from the peak, aren't checked.", "On 23 measured first photoelectron bands of transition metals' compounds (mostly closed shells), G₀W₀ is off by a mean of 0.25 eV (2.6%) and at most 0.7 eV, which passes the limit of 5% that was set beforehand. Their deeper levels aren't checked.", "On 16 measured polarisabilities (of hydrides, halides, three metallocenes and OsO4), ωB97M-V is off by a mean of 0.31 Å³ (3.6%), which passes the limit of 6% that was set beforehand, as do its trends. It had no case like this one, so this counts as unchecked."], "doubts": ["Some of these results are doubtful; see the notes after them."], "vertical_ionisation_energy_eV": {"ωB97M-V": 9.31, "PBE0-D3(BJ)": 8.96, "r²SCAN-D4": 8.43, "B2GP-PLYP-D3(BJ)": 9.26}, "Hartree–Fock_orbitals_[binding_eV,kinetic_eV,electrons]": [[10.9, 29.5, 2], [11.1, 40.1, 1], [11.2, 32.5, 3], [11.3, 37.6, 1], [11.5, 26.7, 1], [11.6, 22.4, 2], [11.9, 27.5, 1], [12.1, 31.4, 1], [12.2, 26.5, 1], [12.4, 35.6, 2], [13.1, 31.4, 1], [14.1, 45.2, 2], [15.3, 38.3, 2], [15.7, 173.1, 1], [15.9, 175.1, 1, "moved to the ionisation energy"], [16.1, 32.2, 1], [16.9, 55.8, 2], [17.3, 40.2, 1], [17.4, 34.3, 2], [18.6, 149.5, 1], [18.7, 87.1, 1], [18.7, 204.2, 1], [18.8, 35.3, 1], [19.3, 42.8, 1], [19.3, 65.5, 1], [20.0, 195.8, 1], [20.0, 219.3, 1], [20.2, 153.4, 1], [20.8, 27.9, 1], [21.2, 76.4, 1], [24.5, 42.9, 4], [27.8, 15.6, 3], [28.1, 18.5, 1], [29.4, 44.0, 2], [30.8, 44.2, 2], [35.9, 49.6, 2], [77.6, 113.9, 3], [87.6, 116.3, 3], [121.6, 60.1, 1], [130.0, 60.9, 1], [307.4, 435.9, 10], [425.6, 601.9, 2]], "BEB_cross_section_Å²": {"10 eV": 0.0141, "12 eV": 0.455, "15 eV": 2.79, "20 eV": 6.86, "30 eV": 13.0, "50 eV": 18.5, "70 eV": 19.9, "100 eV": 19.7, "200 eV": 16.1, "500 eV": 9.75, "1000 eV": 6.02}, "its_peak": {"eV": 79, "Å²": 20.0}, "BEB_rate_coefficient_for_Maxwellian_electrons_m³_per_s": {"kT = 2 eV": {"value": 3.9e-16, "with_the_methods'_highest_and_lowest_ionisation_energies": [3.9e-16, 4.1e-16]}, "kT = 3 eV": {"value": 3.5e-15, "with_the_methods'_highest_and_lowest_ionisation_energies": [3.5e-15, 3.6e-15]}, "kT = 5 eV": {"value": 2.4e-14, "with_the_methods'_highest_and_lowest_ionisation_energies": [2.4e-14, 2.5e-14]}, "kT = 10 eV": {"value": 1.3e-13, "with_the_methods'_highest_and_lowest_ionisation_energies": [1.3e-13, 1.3e-13]}}, "on_G₀W₀'s_levels": {"G₀W₀_levels_[binding_eV,kinetic_eV,electrons,make-up]": [[9.7, 94.4, 1, "62% Cl 3p, 34% Co 3d"], [10.0, 81.6, 1, "68% Cl 3p, 27% Co 3d"], [10.1, 69.0, 1, "73% Cl 3p"], [10.3, 57.8, 1, "83% Cl 3p"], [10.4, 46.8, 1, "92% Cl 3p"], [10.8, 31.9, 2, "94% C 2p"], [10.9, 24.4, 2, "93% Cl 3p"], [10.9, 28.4, 1, "93% Cl 3p"], [11.0, 44.9, 1, "85% Cl 3p"], [11.3, 40.2, 1, "74% Cl 3p"], [11.4, 30.7, 1, "93% Cl 3p"], [11.4, 79.7, 1, "34% C 2p, 29% Co 3d"], [11.7, 44.6, 1, "63% C 2p, 26% N 2p"], [11.8, 75.0, 1, "62% Cl 3p, 31% Co 3d"], [11.8, 105.5, 1, "45% Co 3d, 35% C 2p"], [12.3, 65.7, 1, "30% N 2p, 21% C 2p"], [12.3, 101.3, 1, "33% Co 3d"], [12.9, 62.3, 1, "43% Cl 3p, 20% Co 3d"], [12.9, 195.3, 1, "89% Co 3d"], [13.4, 138.5, 1, "59% Co 3d"], [13.9, 201.7, 1, "92% Co 3d"], [14.1, 39.0, 2, "61% C 2p, 29% H 1s"], [14.1, 176.6, 1, "77% Co 3d"], [14.5, 153.3, 1, "67% Co 3d"], [15.0, 31.8, 1, "60% C 2p, 35% N 2p"], [15.1, 37.2, 1, "56% C 2p, 35% N 2p"], [15.6, 39.1, 1, "47% C 2p, 25% N 2p"], [15.8, 71.8, 1, "36% C 2p, 26% N 2p"], [16.0, 34.6, 2, "70% C 2p, 24% H 1s"], [17.2, 36.9, 2, "40% C 2p, 37% H 1s"], [17.4, 43.1, 2, "74% C 2p"], [18.9, 28.7, 2, "52% C 2p, 24% H 1s"], [21.7, 43.3, 4, "42% C 2p, 29% C 2s"], [23.5, 15.9, 4, "93% Cl 3s"], [25.4, 44.9, 2, "59% C 2s"], [26.4, 45.4, 2, "55% C 2s, 26% C 2p"], [30.4, 50.2, 2, "38% N 2s, 33% C 2s"], [68.4, 113.8, 3, "100% Co 3p", "DFT's"], [72.7, 115.5, 3, "100% Co 3p", "DFT's"], [106.6, 59.9, 1, "99% Co 3s", "DFT's"], [110.6, 60.5, 1, "99% Co 3s", "DFT's"], [281.5, 435.4, 10, "99% C 1s", "DFT's"], [394.3, 601.4, 2, "100% N 1s", "DFT's"]], "BEB_cross_section_Å²": {"10 eV": 0.00861, "12 eV": 0.836, "15 eV": 3.32, "20 eV": 7.8, "30 eV": 14.6, "50 eV": 20.7, "70 eV": 22.2, "100 eV": 22.0, "200 eV": 18.1, "500 eV": 11.1, "1000 eV": 6.82}, "its_peak": {"eV": 80, "Å²": 22.3}, "BEB_rate_coefficient_for_Maxwellian_electrons_m³_per_s": {"kT = 2 eV": 5e-16, "kT = 3 eV": 4.3e-15, "kT = 5 eV": 2.8e-14, "kT = 10 eV": 1.5e-13}, "agreement": "Its first level, at 9.72 eV, is 4% above ωB97M-V's vertical ionisation energy. Its peak is 12% above that on Hartree–Fock's levels, and its rate at kT = 3 eV is 21% above theirs."}, "in_ωB97M-V": {"dipole_moment_D": 8.06, "mean_polarisability_Å³": 17.7}, "atoms_in_ωB97X-D3(BJ)_Å": "Co 0.000 0.000 0.000; Cl 2.161 -0.118 0.084; Cl -1.769 1.136 -0.542; C -2.028 -1.974 0.911; C -2.544 -3.146 1.452; C -1.659 -4.126 1.901; C -0.287 -3.897 1.793; C 0.150 -2.697 1.243; N -0.707 -1.759 0.812; H -2.668 -1.170 0.541; H -3.625 -3.281 1.517; H -2.034 -5.058 2.330; H 0.443 -4.635 2.130; H 1.210 -2.457 1.132", "notes_on_the_results": {"doubts": ["In ωB97M-V, CoCl2(py)⁺ at the neutral's structure slid away from the electronic state that it started in."]}, "run_times": ["ωB97X-D3(BJ) relaxations of a neutral species, with its vibrations, and its single points in four functionals and with spin–orbit coupling, and its ions at that structure, its Hartree–Fock orbitals and its dipole in small fields, in PySCF (14 atoms): 3,024 s on 8 vCPUs (AMD EPYC).", "ωB97X-D3(BJ) single points of a neutral and its cation, with the neutral's Hartree–Fock orbitals and G0W0 levels, in PySCF (14 atoms): 453 s on 8 vCPUs (AMD EPYC)."]}